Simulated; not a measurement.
{"formula": "MnGa4O8", "space_group": "C2/m", "property": "magnetocrystalline anisotropy and orbital moments", "method": {"name": "r²SCAN with spin–orbit coupling, in the projected form, by second variation", "program": "dft", "known_error": "On insulators with first-row d³ or high-spin d⁵ ions in our tests, it missed the measured anisotropy by up to 0.35 meV per magnetic atom. On eight of those in the DFT code, second variation missed by up to 0.13 meV, which was half of that crystal's measured value, and gave the wrong sign for one with a tiny anisotropy. r²SCAN has no unique form for spins that can tilt. On 60 random magnets with small cells, in the DFT code but with older PAW data and coarser k-meshes, the spin–orbit part in its multicollinear form, which we trust less, differed from the projected form's by a median of 21%, and had the other sign for 6. In the projected form, second variation came within 10% of self-consistent runs for 56 of the 58 of those that had both."}, "notes": ["These values belong to the calculated collinear order, which may well not be the real one, and another order would have others.", "The anisotropy field is 2K/M, the magnetic hardness is √(K/μ₀M²), and the bound on the energy product is for a coercivity as large as that field.", "The anisotropy is for 0 K, and includes the dipolar energy. We haven't tested the orbital moments against measurements.", "An element's sites are numbered as they come in the structure.", "The remaining notes are on the crystal's structure and ground state.", "In our tests on oxides, the gap in r²SCAN with a U missed measured ones by 0.5 eV on average, and was about as often too wide as too narrow.", "r²SCAN+U can choose the wrong magnetic order, or give one to a crystal that really has none."], "caution": "The crystal's structure or ground state is in some doubt; see the notes after the results.", "values": {"anisotropy_constant_MJ_per_m3": 0.1, "anisotropy_energy_meV_per_magnetic_atom": 0.092, "easy_axis": "[1 0 0.24]", "hard_axis": "[103]", "direction_is_clear_of_the_known_error": false, "anisotropy_field_T": 1.1, "magnetic_hardness_parameter": 1.46, "bound_on_the_energy_product_kJ_per_m3": 12, "spin_magnetisation_T": 0.25, "orbital_moments_μB": {"spins along [1 0 0.24]": {"Mn": -0.017, "O2": 0.001}, "spins along b": {"Mn": -0.013, "O2": 0.002}}}, "structure": {"cell": {"a": 12.173, "b": 3, "c": 9.39, "beta": 124.56}, "sites": [["Mn", "2a", 0, 0, 0], ["Ga", "4i", 0.2415, 0, 0.6395], ["Ga", "4i", 0.4647, 0, 0.2835], ["O", "4i", 0.1104, 0, 0.6968], ["O", "4i", 0.1601, 0, 0.2186], ["O", "4i", 0.3543, 0, 0.5368], ["O", "4i", 0.4398, 0, 0.07]], "relaxed_in": "r²SCAN+U (U = 1.7 eV on Mn)", "starting_structure": "a calculated one, made by putting other elements into a structure from the Materials Project or the Crystallography Open Database and relaxing it with the learned potential PET-OMat"}, "ground_state": {"method": "r²SCAN+U", "program": "dft", "energy_above_hull_meV_per_atom": 4, "magnetic_order": "ferromagnetic", "kind_of_order_is_decided_in_this_method": false}, "notes_on_the_results": {"notes": ["Spin–orbit coupling is added to the collinear state by second variation. In r²SCAN the spin moments within atomic spheres are Mn 2.50, O2 0.04 μB. This calculation leaves out the U, so its moments and gap differ from the ground state's. Without spin–orbit coupling, and on a rough k-mesh, the gap is about 2.2 eV.", "The easiest direction comes out as [1 0 0.24]. Spins along b cost 0.092 meV per magnetic atom more, and along [103], the hardest, 0.101. The barrier between the first two is K = 0.104 MJ/m³. In our tests on insulators semilocal functionals have missed by as much as this K, so which direction is easiest is in some doubt.", "In meV per magnetic atom, the energy along b less that along [1 0 0.24] is made of +0.137 from spin–orbit coupling in second variation and −0.046 from the dipolar fields between the atoms (without a sample's shape). Half the change in each element's spin–orbit energy is Mn +0.135, Ga −0.004, O +0.006. That splits what two elements cause together equally between them, and would add up to the first part if second order were exact.", "Orbital moments are means over a site's atoms, projected on orthogonalised (Löwdin) atomic orbitals, in second variation, and positive where parallel to the atom's spin.", "The dipolar part is summed over the spin density of the run without spin–orbit coupling. It leaves out each atom's field on itself, taking an atom to be all the points that lie nearest to it. With touching spheres as the atoms, it would be −0.040 meV per magnetic atom, in place of −0.046.", "In its projected form, r²SCAN sees the spin density only along the direction that is being tested, so a tilt of the spins away from that direction has no exchange field.", "The finest k-mesh has 648 points, with a smearing of 0.05 eV. The directions are compared by their free energies at that smearing. The PAW data and the cutoff, of 594 eV, are the defaults of the DFT code.", "The remaining notes are on the crystal's structure and ground state.", "The magnetic order is undecided, since the lowest states are too close to rank with confidence."]}, "run_times": {"this_property": ["r²SCAN single point (13 atoms, 81 k-points, spin-polarised): 14 s on 4 vCPUs (Intel Xeon).", "NumPy and SciPy, dipolar sum over the spin density: 9 s on 4 vCPUs (Intel Xeon).", "r²SCAN single point with force-theorem magnetic anisotropy, continued from the converged state (13 atoms, 81 k-points, 648-point k-mesh for the non-self-consistent bands, spin-polarised): 2.1 min on 4 vCPUs (Intel Xeon).", "Together these used 10 vCPU-minutes."]}}